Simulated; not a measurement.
{"formula": "Ag2MgTiSe4", "space_group": "I-4", "property": "surface energy and band edges", "of": {"face": "(0 0 1)", "terminations": ["half a plane of AgMg, with 2 Se at 1.49 Å beneath it as cut", "half a plane of AgMg, with 2 Se at 1.49 Å beneath it as cut"]}, "method": {"name": "r²SCAN+rVV10 on a slab, with HSE06 for the band edges that are marked so", "program": "dft", "known_error": "In our tests on ten faces, ionisation energies were on average 0.4 eV off in HSE06 and 0.8 in r²SCAN, and up to 1.1 and 1.7 too low (MgO), and seven faces' affinities 0.3 and 0.4 eV off on average, and up to 0.9 and 1.2; the surface energy is untested."}, "notes": ["The band edges are the crystal's own, and leave out the face's states in the gap, which either side may hold.", "The cut leaves half of one plane on each side, and a face that ends in a whole plane can have very different values.", "The cut breaks 5.6 Ag–Se (2.63 Å) and 5.6 Mg–Se (2.56 Å) bonds per nm², for the two new faces together.", "The slab's two sides end in the same planes, but their atoms may lie differently, so its energy and stress are their means, and any pair of numbers has one for each.", "The slab is bare and stoichiometric. A learned potential (PET-OMat) chose its cut and starting positions, from which r²SCAN+rVV10 relaxed it, with its middle held. A reconstruction may have been missed.", "The remaining notes are on the crystal's structure and ground state.", "r²SCAN+rVV10 puts Cu's and Ag's filled d levels too high, so such a compound's gap is typically 0.6 to 1.1 eV too narrow, and can close."], "caution": "Some of these results are doubtful; see the notes after them.", "structure": {"cell": {"a": 5.984, "c": 11.459}, "sites": [["Ag", "2a", 0, 0, 0], ["Ag", "2c", 0, 0.5, 0.25], ["Mg", "2b", 0, 0, 0.5], ["Ti", "2d", 0, 0.5, 0.75], ["Se", "8g", 0.2267, 0.2622, 0.6303]], "relaxed_in": "r²SCAN+rVV10", "starting_structure": "a calculated one from the Alexandria database", "slab": {"atoms": 64, "thickness_A": 22.9, "surface_cell": {"a": 5.98, "b": 11.97, "gamma": 90.0}}}, "values": {"mean_surface_energy_J_per_m2": 0.44, "ionisation_energy_eV": [6.55, 6.64], "electron_affinity_eV": [5.21, 5.3], "ionisation_energy_hse06_eV": [6.93, 7.0], "electron_affinity_hse06_eV": [4.89, 4.97], "filled_surface_states_above_valence_top_eV": 0.42, "mean_tensile_surface_stress_averaged_over_directions_N_per_m": -0.4, "outer_atoms_move_out_from_slab_middle_A": [{"Ag": -2.35, "Mg": -2.68}, {"Ag": -2.37, "Mg": -2.6}]}, "ground_state": {"method": "r²SCAN+rVV10", "program": "dft", "energy_above_hull_meV_per_atom": 90, "magnetic_order": "none"}, "notes_on_the_results": {"notes": ["Relaxing forms new Ag–Se bonds of 2.56 Å in place of severed ones.", "It moves Ag atoms by up to 3.0 Å, so the values are of a face that has rearranged, and may no longer end as it was cut."]}, "run_times": {"this_property": ["The learned potential PET-OMat, first guess at the structure, which DFT may not use (8 atoms): 9 s on 4 vCPUs (AMD EPYC).", "The learned potential PET-OMat, screening and relaxations of candidate slabs, 4 runs (at most 128 atoms): from 67 s (1 face) to 7.1 min (14 faces) on 16 vCPUs, summing to 11 min.", "r²SCAN+rVV10 single point, 13 runs: from 9 s (16 atoms, 40 k-points) to 4.1 min (32 atoms, 80 k-points, cell with vacuum) on 16 vCPUs, summing to 17 min.", "r²SCAN+rVV10 single point, 3 runs: from 12 s (8 atoms, 60 k-points) to 47 s (8 atoms, 72 k-points) on 4 vCPUs, summing to 74 s.", "r²SCAN+rVV10 relaxation in a fixed cell, 4 runs (cell with vacuum): from 46 s (48 atoms, 6 k-points, 6 steps) to 2.2 min (64 atoms, 8 k-points, 8 steps) on 16 vCPUs (AMD EPYC), summing to 5.2 min.", "r²SCAN+rVV10 single point with band energies (64 atoms, 15 k-points, bands at 22 k-points, cell with vacuum): 3.0 min on 16 vCPUs (AMD EPYC).", "r²SCAN+rVV10 single point with band energies, 2 runs (8 atoms, bands at 1 k-point): 12 s (75 k-points) and 18 s (32 k-points) on 4 vCPUs (Intel Xeon).", "HSE06 single point with band energies (8 atoms, 75 k-points, bands at 5 k-points): 20 s on 16 vCPUs (AMD EPYC).", "HSE06 single point (48 atoms, 6 k-points, cell with vacuum): 4.8 min on 16 vCPUs (AMD EPYC).", "Together these used 11 vCPU-hours.", "These runs were for 4 cuts of its faces together."]}}